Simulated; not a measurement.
{"formula": "La2Ti2SiO9", "space_group": "C2/m", "property": "point defect", "of": {"defect": "Al on Ti's site", "site": ["Ti", "4g", 0, 0.2412, 0]}, "method": {"name": "HSE06 supercell at one k-point, with the atoms held where r²SCAN left them after a search in PBEsol, and corrected for its size", "program": "VASP 6.6.1, with our DFT code for the band gap and the permittivities, and pydefect 0.10.1 for the correction", "known_error": "Only two deep acceptors' levels were checked, which were 0.06 and 0.13 eV deeper than measured; it binds localised holes less deeply than our study in r²SCAN, by up to 2 eV in the widest gaps."}, "notes": ["This Al has no valence electron left to give once the defect's charge is −1, so at +1 the further holes are on the host's atoms. Only the nearest neighbours are listed, so longer bonds may be left out.", "In such a compound of Ti, HSE06's gap may be too wide as well as too narrow, and the levels' depths err with it.", "The remaining notes are on the crystal's structure and ground state.", "In a wide-gap oxide of Ti, V, Nb, Ta, Mo or W, the gap in r²SCAN is typically 0 to 15% below the measured edge of absorption, by our tests."], "caution": "Some of these results are doubtful; see the notes after them.", "structure": {"cell": {"a": 17.025, "b": 5.744, "c": 7.66, "beta": 111.09}, "sites": [["La", "4i", 0.1057, 0, 0.6947], ["La", "4i", 0.2114, 0, 0.3042], ["Ti", "4g", 0, 0.2412, 0], ["Ti", "4i", 0.4187, 0, 0.5523], ["Si", "4i", 0.3382, 0, 0.0208], ["O", "4h", 0, 0.2783, 0.5], ["O", "4i", 0.0242, 0, 0.1779], ["O", "4i", 0.2451, 0, 0.8695], ["O", "4i", 0.3463, 0, 0.2368], ["O", "4i", 0.4726, 0, 0.814], ["O", "8j", 0.1169, 0.2576, 0.0126], ["O", "8j", 0.1605, 0.2604, 0.4819]], "relaxed_in": "r²SCAN", "starting_structure": "a measured one from the Crystallography Open Database"}, "values": {"host_band_gap_eV": 4.25, "stable_charges": null, "transition_levels": [{"charges": "+1/-1", "above_valence_band_eV": null, "below_conduction_band_eV": null}]}, "ground_state": {"method": "r²SCAN", "program": "our DFT code", "energy_above_hull_meV_per_atom": 0, "magnetic_order": "none"}, "notes_on_the_results": {"notes": ["Charges from +3 to −1 were calculated, in a supercell of 84 atoms whose images lie 9.6 Å apart. There, at one mean-value k-point, away from Γ, VASP relaxed 16 defect structures with PBEsol, and then, with r²SCAN, the best at each charge that the defect held. A relaxation stops, often at its first step in the second functional, once it is predicted to gain under 4 meV more in the first or 8 meV in the second, and that gain is counted. One that runs out of steps may have up to 50 meV left. The size correction (after Kumagai and Oba) uses a static permittivity of 26 to 40 by axis. Of two sites it is on the one that is lowest at a charge of −1, by 0.73 eV in PBEsol. Its other charges were started only there, and on another site its levels may differ.", "VASP then ran HSE06 on three of the defect's structures and on the perfect cell, with the atoms held. Those are the states that were stable in r²SCAN or might become so, and the hybrid hasn't tested any other charge. The valence-band top is the perfect cell's highest level, moved by r²SCAN's step from its k-point to the true top, and the gap of 4.3 eV is HSE06's by our DFT code.", "The study in r²SCAN has these doubts. A hole traps itself beside it by 0.86 eV, and in the perfect crystal by 0.75 eV, so the defect hardly binds it, and the energy and levels at a charge of 0 aren't counted. The hybrid ran only on its structures, so a level beside a charge of 0 isn't settled here either.", "As the Fermi level rises through the gap, the defect's charge seems to go from +1 to −1. (+1/−1) isn't settled, and came out 0.69 eV above the valence-band top and 3.56 eV below the conduction-band bottom. It takes more than one electron at once (negative U), and there the charge 0 lies 0.11 eV higher.", "Counting from the valence-band top, the study from r²SCAN's energies, in the same gap, has (+1/0) unsettled at 0.25 eV; (0/−1) at 0.86 eV. That study's energy at a charge of 0 isn't plain r²SCAN's, whose self-interaction tends to spread a carrier. The trapped hole's energy is taken from its orbital, as calculated in the same structure without that carrier. Not all of that study's levels are settled.", "At a charge of −1, it has 6 O at 1.90 Å, where Ti had 6 O at 1.88 to 1.99 Å. At a charge of +1, it has 6 O at 1.81 to 1.87 Å, where Ti had 6 O at 1.88 to 1.99 Å, and lies 0.3 Å off the site.", "With self-interaction taken out, the study in r²SCAN traps a hole 0.86 eV from the valence-band top, at a charge of 0. Methods can differ by half an eV or more on such a carrier, even on one structure."]}, "run_times": {"this_property": ["Our DFT code, r²SCAN single point (28 atoms, 36 k-points): 7 s on 16 vCPUs (AMD EPYC).", "Our DFT code, HSE06 single point with band energies (28 atoms, 16 k-points, bands at 2 k-points): 2.2 min on 16 vCPUs (AMD EPYC).", "Our DFT code, r²SCAN single point with band energies (28 atoms, 60 k-points, bands at 4 k-points): 20 s on 4 vCPUs (AMD EPYC 9R45).", "Our DFT code, r²SCAN DFPT Γ-point phonons, permittivity and Born charges with their ground state (28 atoms, 36 k-points, further k-points of its own for the field's response): 93 s on 16 vCPUs (AMD EPYC).", "pydefect, finite-size charge corrections, 27 runs: 2 to 3 s each on 4 vCPUs, summing to 60 s.", "Its runs, timed or not, include those on the perfect crystal, and the semilocal search for the defect's structures."]}}